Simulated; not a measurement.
{"formula": "Bi3(TeO6)(BO3)", "space_group": "P6_3", "property": "electric field gradients and quadrupole couplings", "method": {"name": "r²SCAN", "program": "dft", "known_error": "In our tests on 74 crystals, 83 quadrupole couplings of various elements lay typically 10% from the measured ones, and within 25% four times in five, though small ones can be far off."}, "notes": ["The gradients are for atoms at rest. Vzz is the tensor's principal value of largest size. A coupling is the size of eQVzz/h, for the isotope's tabulated quadrupole moment Q (Stone, IAEA, INDC(NDS)-0833, 2021, and for Bi arXiv:2503.19488). A site's number counts its element's sites in the structure's order. The gradients are calculated with harder PAW data than usual, which can change the gradients at elements other than Bi by about a tenth.", "Spin–orbit coupling is left out, which can move the gradients at and beside Bi and Te. In our tests it moved some heavy elements' by next to nothing, and Bi's in Bi₂Se₃ by over half.", "The remaining notes are on the crystal's structure and ground state.", "With spin–orbit coupling a gap in r²SCAN is usually too narrow, so it needn't be nearer the real one than the gap without."], "caution": "Some of these results are doubtful; see the notes after them.", "values": {"sites": {"Bi": {"Vzz_1e21_V_per_m2": -31.4, "asymmetry": 0.23, "Vzz_axis": "at right angles to c", "isotope": "209Bi", "quadrupole_coupling_size_MHz": 320, "highest_NQR_line_MHz": 53.2}, "B": {"Vzz_1e21_V_per_m2": 3.08, "asymmetry": 0.0, "isotope": "11B", "quadrupole_coupling_size_MHz": 3.02, "highest_NQR_line_MHz": 1.51}, "Te": {"Vzz_1e21_V_per_m2": 2.24, "asymmetry": 0.0}, "O1": {"Vzz_1e21_V_per_m2": -5.66, "asymmetry": 0.34, "isotope": "17O", "quadrupole_coupling_size_MHz": 3.5, "highest_NQR_line_MHz": 1.03}, "O2": {"Vzz_1e21_V_per_m2": 9.4, "asymmetry": 0.74, "isotope": "17O", "quadrupole_coupling_size_MHz": 5.82, "highest_NQR_line_MHz": 1.61}, "O3": {"Vzz_1e21_V_per_m2": 10.1, "asymmetry": 0.81, "isotope": "17O", "quadrupole_coupling_size_MHz": 6.27, "highest_NQR_line_MHz": 1.71}}}, "structure": {"cell": {"a": 8.798, "c": 5.87}, "sites": [["Bi", "6c", 0.0491, 0.3466, 0], ["B", "2a", 0, 0, 0.1851], ["Te", "2b", "1/3", "2/3", 0.5275], ["O", "6c", 0.079, 0.1799, 0.6798], ["O", "6c", 0.1249, 0.5842, 0.7161], ["O", "6c", 0.2141, 0.7538, 0.3395]], "relaxed_in": "r²SCAN", "starting_structure": "a measured one from the Crystallography Open Database"}, "ground_state": {"method": "r²SCAN", "program": "dft", "energy_above_hull_meV_per_atom": 0, "magnetic_order": "none"}, "notes_on_the_results": {"notes": ["By Löwdin's projections, Bi's p orbital along the axis of Vzz holds 0.55 electrons, and the two across it 0.48 each on average. These counts move charge from anions to cations, so they compare only between sites with like neighbours, and to about 0.03 electron. In our tests an imbalance of under 0.2 electron followed the gradient poorly.", "Where the asymmetry is near 1, Vzz's sign and axis say little.", "The remaining notes are on the crystal's structure and ground state.", "Without spin–orbit coupling, a wide gap in r²SCAN of an oxide of Bi is typically within about 10% of the measured edge of absorption."]}, "run_times": {"this_property": ["r²SCAN single point with electric field gradients (28 atoms, 175 k-points, 800 eV cutoff): 25 s on 16 vCPUs (AMD EPYC).", "r²SCAN single point (28 atoms, 175 k-points): 17 s on 16 vCPUs (AMD EPYC).", "Together these used 11 vCPU-minutes."]}}